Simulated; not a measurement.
{"formula": "GdPd3", "space_group": "Pm-3m", "property": "relaxed structure and ground state", "method": {"name": "revPBE+D3", "program": "dft", "in_general": "The crystal is relaxed with density functional theory in a plane-wave PAW code, using revPBE+D3, with spin. That is revPBE, a GGA functional, with the D3(BJ) correction for dispersion forces. DFT starts from a learned potential's guess (PET-MAD or PET-OMat) where that lies near the starting structure, and from the starting structure too where the guess goes far. A few collinear magnetic orders are tried wherever a moment survives, and the relaxation keeps the starting symmetry unless such an order lowers it. All this is at 0 K, for perfectly ordered crystals, without zero-point energy, spin–orbit coupling or a Hubbard U."}, "caution": "Some of these results are doubtful; see the notes after them.", "values": {"volume_Å3_per_atom": 16.72, "density_g_per_cm3": 11.83, "formation_energy_eV_per_atom": -0.872, "band_gap_eV": 0.0, "magnetic_order": "antiferromagnetic", "net_spin_moment_μB_per_formula_unit": 0.0, "largest_atomic_spin_moment_μB": 6.93}, "structure": {"cell": {"a": 4.059}, "sites": [["Gd", "1a", 0, 0, 0], ["Pd", "3c", 0, 0.5, 0.5]], "relaxed_in": "revPBE+D3", "starting_structure": "a measured one from the Crystallography Open Database", "before_relaxation": {"space_group": "Pm-3m", "cell": {"a": 4.08}, "sites": [["Gd", "1a", 0, 0, 0], ["Pd", "3c", 0, 0.5, 0.5]]}}, "measured": ["Measured at an unlisted temperature: a = 4.080 Å (Pramana, Journal of Physics 22, 329, 1984; COD 1522422). The relaxed volume is 1.5% smaller."], "notes_on_the_results": {"notes": ["Relaxed GdPd₃: space group Pm-3m, 4 atoms in the primitive cell, 16.72 Å³ per atom, 11.83 g/cm³", "Neighbours: Gd has 12 Pd at 2.87 Å [cuboctahedron]. Pd has 4 Gd at 2.87 Å and 8 Pd at 2.87 Å [cuboctahedron].", "Formation energy: −0.872 eV per atom, from hcp Gd (space group P6_3/mmc, antiferromagnetic in revPBE+D3, unlike the real metal) and fcc Pd (space group Fm-3m).", "Magnetism: undecided, since the lowest states are too close to rank with confidence. One has a net moment of 7.1 μB per formula unit, and the results here are for another, which is antiferromagnetic, with no net moment. Spins are opposed in all of the Gd–Gd pairs at 4.06 Å and in none at 5.74 Å. The spins form alternating (111) layers, 2.3 Å apart. The moments within atomic spheres, whose radii are about 0.4 of each atom's shortest bond and so grow with it, are Gd ±6.93 μB.", "This is the lowest state found from four collinear starts. On the structure relaxed from parallel spins, rougher runs with fewer k-points give the states these energies in meV per Gd, by the share of Gd–Gd pairs that are opposed: this order (all at 4.06 Å), −3.8; parallel, 0; 2/3 at 4.06 Å, +0.5; 1/3 at 4.06 Å, +1.4. With the full k-points, and relaxed only where that promised a gain, this state lies 3.1 meV per Gd below parallel spins. Relaxing this order promised next to no gain, so its structure is the one to which the parallel start relaxed.", "Band gap (revPBE+D3): none, so it is a metal. The density of states at the Fermi level, averaged over about 0.1 eV, is 0.37 per eV per atom."]}, "run_times": {"this_calculation": ["revPBE+D3 single point, 7 runs (spin-polarised): from 3 s (4 atoms, 432 k-points, light settings) to 33 s (8 atoms, 12×12×12 k-mesh) on 4 vCPUs (AMD EPYC), summing to 58 s.", "revPBE+D3 relaxation (4 atoms, 9×9×9 k-mesh, spin-polarised, 5 steps): 6 s on 4 vCPUs (AMD EPYC).", "revPBE+D3 relaxation (4 atoms, 3,456 k-points, spin-polarised, 4 steps): 5 s on 16 vCPUs (AMD EPYC).", "revPBE+D3 single point with band energies (8 atoms, 12×12×12 k-mesh, bands at 72 k-points, spin-polarised): 29 s on 4 vCPUs (AMD EPYC).", "s-dftd3, D3 dispersion energies at several volumes (4 atoms): 1 s on 4 vCPUs (AMD EPYC).", "Together these used 7.6 vCPU-minutes."]}}